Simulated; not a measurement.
{"formula": "Ir", "space_group": "P6_3/mmc", "property": "Bader charges", "method": {"name": "r²SCAN, with Bader's analysis of the density", "program": "our DFT code", "known_error": "In our tests on over 100 crystals, our DFT code's and VASP's mean charges of an element differed by 0.01 e in the median, and by about 0.3 e at most, in perchlorates, where our DFT code's match a calculation with all the electrons."}, "notes": ["A Bader charge is not an oxidation state: in a salt it's usually smaller, and in an alloy it also counts how the atoms share the space.", "Our own script averages the atoms' charges, and gives any maximum of the density on a bond between two like atoms of a non-metal or metalloid to those atoms.", "Electrons between the atoms, as in an electride, count as an atom's unless the density has a maximum there.", "The values leave out spin–orbit coupling."], "caution": "The crystal's structure or ground state is in some doubt; see the notes after the results.", "values": {"mean_charges_e": {"Ir": 0.0}, "mean_basin_volumes_Å3": {"Ir": 14.3}}, "structure": {"cell": {"a": 2.728, "c": 4.427}, "sites": [["Ir", "2c", "1/3", "2/3", 0.25]], "relaxed_in": "r²SCAN", "starting_structure": "a calculated one from the Alexandria database"}, "ground_state": {"method": "r²SCAN", "program": "our DFT code", "energy_above_hull_meV_per_atom": 90, "magnetic_order": "none"}, "notes_on_the_results": {"notes": ["The remaining notes are on the crystal's structure and ground state.", "Another structure of this formula, a measured one (COD 9008470) in space group Fm-3m, lies 90 meV per atom below the crystal."]}, "run_times": {"this_property": ["Our DFT code, r²SCAN single point with Bader charges (2 atoms, 8,640 k-points): 7 s on 4 vCPUs (AMD EPYC)."]}}